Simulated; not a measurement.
{"formula": "PtAu2Zn6", "space_group": "Fmmm", "property": "electric field gradients and quadrupole couplings", "method": {"name": "r²SCAN", "program": "dft", "known_error": "These runs use's own PAW data, which differ from the ground state's."}, "notes": ["The gradients are for atoms at rest. Vzz is the tensor's principal value of largest size. A coupling is the size of eQVzz/h, for the isotope's tabulated quadrupole moment Q (Stone, IAEA, INDC(NDS)-0833, 2021). A site's number counts its element's sites in the structure's order.", "Spin–orbit coupling is left out, which can move the gradients at and beside Pt and Au. In our tests it moved some heavy elements' by next to nothing, and Bi's in Bi₂Se₃ by over half.", "We haven't compared a gradient at Pt with measurement, so the known error doesn't cover it."], "caution": "Some of these results are doubtful; see the notes after them.", "values": {"sites": {"Pt": {"Vzz_1e21_V_per_m2": -12.2, "asymmetry": 0.01}, "Au": {"Vzz_1e21_V_per_m2": -14.9, "asymmetry": 0.14, "Vzz_axis": "along b (towards a neighbouring Zn)", "isotope": "197Au", "quadrupole_coupling_size_MHz": 197, "highest_NQR_line_MHz": 98.7}, "Zn1": {"Vzz_1e21_V_per_m2": -3.31, "asymmetry": 0.91, "isotope": "67Zn", "quadrupole_coupling_size_MHz": 9.77, "highest_NQR_line_MHz": 2.62}, "Zn2": {"Vzz_1e21_V_per_m2": -2.48, "asymmetry": 0.14, "isotope": "67Zn", "quadrupole_coupling_size_MHz": 7.3, "highest_NQR_line_MHz": 2.18}}}, "structure": {"cell": {"a": 4.606, "b": 8.355, "c": 13.842}, "sites": [["Pt", "4a", 0, 0, 0], ["Au", "8i", 0, 0, 0.3371], ["Zn", "8h", 0, 0.3281, 0], ["Zn", "16m", 0, 0.1667, 0.1662]], "relaxed_in": "r²SCAN", "starting_structure": "a calculated one from the Alexandria database"}, "ground_state": {"method": "r²SCAN", "program": "dft", "energy_above_hull_meV_per_atom": 47, "magnetic_order": "none"}, "notes_on_the_results": {"notes": ["By Löwdin's projections in the DFT code, Au's d orbitals hold 9.78 electrons, and dxy + dx²−y² − (dxz + dyz)/2 − dz² is +0.02, with z along the axis of Vzz. These counts move charge from anions to cations, so they compare only between sites with like neighbours, and to about 0.03 electron. A positive imbalance makes Vzz more positive, but uneven p orbitals, which aren't counted, often outweigh it.", "The gradient at Pt is what is left of large parts that cancel.", "The gradient at Au is less sure than the known error says. Those of linear gold(I) were 11 to 38% too small, and those of square-planar gold(III) up to 1.9 mm/s off, most of all where the measured one is near zero.", "At Pt, Zn1 and Zn2, a coarser mesh of k-points may change the gradient by up to a quarter, or by 0.04 × 10²¹ V/m² where it is small.", "Where the asymmetry is near 1, Vzz's sign and axis say little."]}, "run_times": {"this_property": ["r²SCAN single point with electric field gradients (9 atoms, 3,000 k-points): 1.8 min on 4 vCPUs (Intel Xeon).", "r²SCAN single point with electric field gradients on a coarser k-mesh as a check (9 atoms, 1,536 k-points): 44 s on 4 vCPUs (Intel Xeon).", "r²SCAN single point (9 atoms, 648 k-points): 37 s on 4 vCPUs (AMD EPYC).", "Together these used 13 vCPU-minutes."]}}